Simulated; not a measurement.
{"formula": "Sb2Te3", "space_group": "R-3m", "property": "a dopant's or impurity's charge states, levels and formation energy", "of": {"defect": "interstitial Cl"}, "series": ["Guests between the atoms in Sb2Te3 (R-3m)", "Cl between the atoms in different crystals"], "results": {"r²SCAN+rVV10": {"method": {"name": "r²SCAN+rVV10 supercell at one k-point, searched from several starting structures in PBEsol, corrected for its size, and set against HSE06's band edges", "program": "VASP 6.6.1 for the supercells and the alignment of the band edges, and our DFT code for the host's permittivities, gap in HSE06 and competing phases, with our own scripts for the search, the relaxations and the size correction", "known_error": "As it's run here, against 10 measured levels of interstitials (all in Si or Ge), this method was 0.08 eV off on average, or 7% of the gap (18% at worst), where guessing mid-gap is 27% off. Any that it didn't find in the gap (2) count as at its edge. That passed our mark. For impurities of all sorts it missed our pass mark in Ge, since it lacked over a fifth of the levels and it often mistook the change from one guest to another: 29 levels were 24% of the gap off on average, and mostly too high. The tests of the method as it's run here weren't blind: the calculation, and our rules for which values count, were refined after results on those cases had been seen, though nothing was fitted to them. Formation energies were checked only for 8 interstitial 3d metals in Si, and were 0.43 eV (16%) from measured ones on average, and mostly too low.", "formation_energies": "They are VASP's, and aren't shifted to our DFT code's, since no repeat in that code gave one. Only one of the host's elements is set by our DFT code's formation energy of the host. VASP's PAW files here are lighter, and on 247 binary compounds such files' formation energies differed from our DFT code's by 2% on average, but by up to 0.6 eV an ion in oxides."}, "values": {"stable_charges": null, "transition_levels": null, "formation_energy_with_fermi_level_at_valence_band_top_eV": null, "formation_energy_with_fermi_level_in_mid_gap_eV": null}}, "HSE06": {"method": {"name": "HSE06 supercell at one k-point, with the atoms relaxed from where r²SCAN+rVV10 left them after a search in PBEsol, and also from where the other hybrid did, and corrected for its size", "program": "Our DFT code, after the semilocal runs in VASP 6.6.1, with our own scripts for the search, the relaxations and the size correction", "known_error": "As it's run here, against 9 measured levels of interstitials (all in Si or Ge), this method was 0.13 eV off on average, or 12% of the gap (28% at worst), where guessing mid-gap is 26% off. Any that it didn't find in the gap (2) count as at its edge. That missed our pass mark, since it lacked over a fifth of the levels. It gave no value for 1 more. For impurities of all sorts it missed our pass mark in Ge, since it lacked over a fifth of the levels and it often mistook the change from one guest to another: 30 levels were 24% of the gap off on average, and mostly too high. The tests of the method as it's run here weren't blind: the calculation, and our rules for which values count, were refined after results on those cases had been seen, though nothing was fitted to them."}, "values": {"stable_charges": null, "transition_levels": null}}, "DD-RSH-CAM": {"method": {"name": "DD-RSH-CAM supercell at one k-point, with the atoms relaxed from where r²SCAN+rVV10 left them after a search in PBEsol, and also from where the other hybrid did, and corrected for its size", "program": "Our DFT code, after the semilocal runs in VASP 6.6.1, with our own scripts for the search, the relaxations and the size correction", "known_error": "As it's run here, against 9 measured levels of interstitials (all in Si or Ge), this method was 0.23 eV off on average, or 20% of the gap (54% at worst), and mostly too high, where guessing mid-gap is 26% off. Any that it didn't find in the gap (2) count as at its edge. That missed our pass mark, since it lacked over a fifth of the levels. It gave no value for 1 more. For impurities of all sorts it missed our pass mark in Ge, since it lacked over a fifth of the levels and it often mistook the change from one guest to another: 30 levels were 23% of the gap off on average, and mostly too high. The tests of the method as it's run here weren't blind: the calculation, and our rules for which values count, were refined after results on those cases had been seen, though nothing was fitted to them."}, "values": {"stable_charges": null, "transition_levels": null}}}, "agreement": "No functional gave this defect settled charges or levels, so there are none to compare.", "explaining_quantities": {"about": "These are for the first supercell, and the charges that came out stable, except those whose energy is only an estimate. Each functional relaxes from the last one's structure, and stops once it's predicted to gain under 8 meV more (16 in r²SCAN, after its first step), so distances may be a few hundredths of an Å off its own minimum, or still the last one's. One k-point can split bonds that should be equal, by as much as 6% for a soft centre in a narrow gap, and so a splitting of that size doesn't show a real distortion. A guest's move off its site may be false too. Orbitals are Kohn–Sham ones at the supercell's one k-point, which misses the band edges, and count from that functional's own valence-band top with no correction for the cell's charge, so they aren't transition levels. The nearest atoms needn't all be bonded.", "host_band_edges_on_r²SCAN+rVV10's_structure_with_the_mean_potentials_aligned": {"r²SCAN+rVV10": {"valence_band_top_eV": 0.0, "conduction_band_bottom_eV": 0.26}, "HSE06": {"valence_band_top_eV": -0.16, "conduction_band_bottom_eV": 0.27}}, "r²SCAN+rVV10": {"moments_and_shares": "within VASP's atomic spheres", "by_charge": {"-1": {"is_settled": false, "no_atom_moved_in_this_functional": true, "nearest_atoms_Å": {"Te": [3.07, 3.08, 3.09, 3.12, 3.13, 3.14], "Sb": [3.14, 3.21]}, "largest_move_of_a_host_atom_Å": 0.28, "the_cell's_moment_μB": 0, "highest_filled_orbital": {"eV": -0.28, "percent_on_the_guest": 3}, "lowest_empty_orbital": {"eV": 0.36, "percent_on_the_guest": 0}}}}, "HSE06": {"moments_and_shares": "Hirshfeld's and Voronoi's, in our DFT code", "by_charge": {"-1": {"is_settled": false, "nearest_atoms_Å": {"Te": [3.09, 3.09, 3.11, 3.14, 3.15, 3.15], "Sb": [3.13, 3.2]}, "largest_move_of_a_host_atom_Å": 0.27, "the_cell's_moment_μB": 0, "highest_filled_orbital": {"eV": -0.26, "percent_on_the_guest": 2}, "lowest_empty_orbital": {"eV": 0.61, "percent_on_the_guest": 1}}}}, "DD-RSH-CAM": {"moments_and_shares": "Hirshfeld's and Voronoi's, in our DFT code", "by_charge": {"-1": {"is_settled": false, "nearest_atoms_Å": {"Te": [3.08, 3.08, 3.1, 3.13, 3.14, 3.14], "Sb": [3.13, 3.19]}, "largest_move_of_a_host_atom_Å": 0.27, "the_cell's_moment_μB": 0, "highest_filled_orbital": {"eV": -0.28, "percent_on_the_guest": 1}, "lowest_empty_orbital": {"eV": 0.45, "percent_on_the_guest": 1}}}}}, "structure": {"host": {"relaxed_in": "r²SCAN+rVV10", "relaxed_by": "our DFT code", "cell": {"a": 4.286, "c": 30.922}, "sites": [["Sb", "6c", 0, 0, 0.3973], ["Te", "3a", 0, 0, 0], ["Te", "6c", 0, 0, 0.2145]], "starting_structure": "a measured one from the Crystallography Open Database"}, "defect_in_r²SCAN+rVV10": {"supercell_vectors_Å": [[10.716, -3.712, 0.0], [-4.286, 2.475, -10.307], [0.0, 14.849, 0.0]], "the_16_nearest_atoms_from_the_guest_by_charge_Å": {"-1, not settled": [["Te", 0.0, -2.61, 1.61], ["Te", -0.07, 2.65, -1.56], ["Te", 2.24, -1.36, -1.64], ["Te", 2.3, 1.3, 1.66], ["Te", -2.37, -1.26, -1.61], ["Te", -2.28, 1.35, 1.67], ["Sb", -0.03, -0.01, -3.14], ["Sb", -0.03, 0.04, 3.21], ["Te", -0.03, -4.84, -1.46], ["Te", -0.03, 4.87, 1.5], ["Te", 4.21, -2.43, 1.55], ["Te", 4.24, 2.48, -1.45], ["Te", -4.27, 2.45, -1.51], ["Te", -4.3, -2.46, 1.49], ["Sb", 2.12, 3.79, -3.14], ["Sb", -2.21, -3.73, -3.19]]}}}, "notes": {"on all the methods": ["Charges from +1 to −1 were calculated, in a supercell of 50 atoms whose images lie 11.3 Å apart. There, at one mean-value k-point, away from Γ, VASP relaxed 13 defect structures with PBEsol, and then, with r²SCAN+rVV10, the best at each charge that the defect held. A relaxation stops, often at its first step in the second functional, once it is predicted to gain under 4 meV more in the first or 8 meV in the second (16 after its first step), and that gain is counted. One that runs out of steps may have up to 50 meV left. The size correction (after Kumagai and Oba) uses a static permittivity of 32 to over 200 by axis. Across a direct gap of only 0.29 eV that permittivity may be too large, and so the correction too small. It may also be unconverged.", "At a charge of +1 at least one starting structure didn't settle, or moved atoms too far out for this cell, and is left out.", "Only its likeliest places were calculated, so a lower one may have been missed.", "A guest that takes a host atom's site, and leaves that atom between the others, can count as this defect too, but the search often misses such forms. The values aren't compared with those of the two as separate defects, which may cost less.", "Only the nearest neighbours are listed, so longer bonds may be left out.", "Every value leaves out spin–orbit coupling, which in r²SCAN+rVV10 narrows the host's gap by 0.16 eV (59%).", "The host was relaxed with its symmetry kept. On a coarser k-mesh that both codes took, VASP's gap with the supercell's PAW files differs from our DFT code's in HSE06 by −0.080 eV (−18.4%), and in DD-RSH-CAM by −0.078 eV (−27.9%). The conduction-band bottom is set by our DFT code's gap, so depths below it from VASP's cells would change by as much against VASP's own.", "DD-RSH-CAM's share of exact exchange comes from the electronic permittivity in r²SCAN, and wasn't made self-consistent. Fitted to the screening in the random-phase approximation on r²SCAN's bands, its inverse range is 1.18 Å⁻¹.", "Spin–orbit coupling closes the host's gap in r²SCAN, or nearly does, and may invert its bands, so that gap's change may understate how far the edges move.", "The search can miss a lower structure. In the quickest 59 settled defects of a random sample, twelve further random starting structures at each charge that they held lowered the least energy at some Fermi level by over 0.1 eV in 8, in r²SCAN's first supercell, and by up to 1.3 eV (26% of that gap). This record's search had no such random structures.", "These energies are the first supercell's alone, at one k-point. ", "To scale any error here, 0.1 eV is 23% of this crystal's gap in HSE06. The tests and other runs of ours that the methods' notes cite mostly used earlier builds of the programs."], "on r²SCAN+rVV10": ["The band edges are HSE06's, by our DFT code, 0.4 eV apart, with the top placed by VASP. Aligned by the mean electrostatic potential, HSE06's valence-band top lies 0.16 eV below r²SCAN+rVV10's, and its conduction-band bottom 0.02 eV above r²SCAN+rVV10's, whose gap is 0.26 eV with the supercell's settings. Unless it is said below, a deep level stays put while those edges move, so its depth changes by that edge's shift.", "The defect's levels aren't settled, since at a charge of +1 a rearrangement reached the far half of the cell. Started from the same rearrangement, the perfect supercell gains nothing that matters in PBEsol, so the rearrangement is the defect's own, and reaches too far for this cell.", "The study goes on without counting those runs of the defect, so none of the numbers below is settled. As the Fermi level rises through the gap, the defect's charge goes from 0 to −1. (0/−1) is shallow: no deeper state of its hole was found, and a hydrogen-like model with a calculated band mass of 0.13 free-electron masses binds it by under 0.01 eV.", "At a charge of −1, it has 6 Te at 3.07 to 3.14 Å and 2 Sb at 3.14 to 3.21 Å.", "Formation energy, not settled: 1.85 eV with the Fermi level in mid-gap (2.06 eV at the valence-band top and 1.63 eV at the conduction-band bottom), under the conditions of growth that favour the defect most, with a chemical potential, counted from the element at 0 K, of −1.35 eV for Cl, in equilibrium with elemental Te and solid SbCl₃ from the Materials Project.", "These further numbers aren't settled. Another state at a charge of +1 isn't counted, since a rearrangement reached the far half of the cell. If it is counted, then by r²SCAN+rVV10's own states, at +1 and −1, (+1/−1) lies 0.12 eV above the valence-band top.", "The chemical potentials rest on energies at 0 K in r²SCAN+rVV10, by our DFT code, of the elements, the host and any competing phases, each relaxed within its symmetry and searched for lower magnetic states in small cells. Those phases were picked from lists of known and predicted crystals by earlier calculations and learned potentials' estimates, so one may have been missed. Unmeasured cells that seem to be only the host with a little of the guest weren't counted.", "The potentials depend on a compound that is made of molecules, and is counted as a solid at 0 K. If it's a gas in a real growth, the defect's cost could differ by an eV or more."], "on HSE06": ["The defect's levels aren't settled, since at a charge of +1 a rearrangement reached the far half of the cell. Started from the same rearrangement, the perfect supercell gains nothing that matters in PBEsol, so the rearrangement is the defect's own, and reaches too far for this cell. The study goes on without counting those runs of the defect, so none of the numbers below is settled.", "Our DFT code then relaxed the perfect cell and five of the defect's structures in HSE06, on the same lattice but without dispersion forces. The perfect cell's atoms moved by up to 0.04 Å, which gained 0.04 eV, and the defect's structures were given the same moves beforehand. The valence-band top and the gap of 0.47 eV are HSE06's by our DFT code for the crystal's own cell, whose atoms were relaxed likewise, but on a k-mesh and with its symmetry kept. That widened the gap by 0.04 eV.", "At each structure's end our DFT code searched for a lower electronic state, with the net spin free. The atoms were held in that search, so it can miss a state that is lower only once they have moved. For the states that count it found none more than 0.03 eV lower.", "At a charge of +1 the defect was also relaxed from the structure and spin that it has in DD-RSH-CAM, which gave no clearly lower state that it holds tightly.", "As the Fermi level rises through the gap, the defect's charge goes from 0 to −1. (0/−1) is shallow: no deeper state of its hole was found, and a hydrogen-like model with a calculated band mass of 0.13 free-electron masses binds it by under 0.01 eV.", "Counting from the valence-band top, the study from r²SCAN+rVV10's energies, in HSE06's gap of 0.43 eV on r²SCAN's structure, has (0/−1) shallow, under 0.01 eV from the valence-band top by a hydrogen-like model.", "At a charge of −1, it has 6 Te at 3.09 to 3.15 Å and 2 Sb at 3.13 to 3.20 Å.", "In HSE06 some of the charge is in a band at a charge of 0, so that state is left out.", "The defect's own relaxation in HSE06 gained 0.14 eV at +1 and 0.02 eV at −1.", "These further numbers aren't settled. A state at a charge of 0 isn't counted, since some of the charge is in a band. Another state at a charge of +1 isn't counted, since a rearrangement reached the far half of the cell before the hybrid's own relaxation. If they are counted, then by HSE06's own states, at +1, 0 and −1, the metastable (0/−1) lies 0.04 eV above the valence-band top, and (+1/−1) lies 0.21 eV above the valence-band top. The energy of so spread a hole depends on the cell. At its one k-point, the perfect crystal's highest filled level lies 0.29 eV below the valence-band top, and the hole gains up to 0.08 eV by exchange with itself."], "on DD-RSH-CAM": ["The defect's levels aren't settled, since at a charge of +1 a rearrangement reached the far half of the cell. Started from the same rearrangement, the perfect supercell gains nothing that matters in PBEsol, so the rearrangement is the defect's own, and reaches too far for this cell. The study goes on without counting those runs of the defect, so none of the numbers below is settled.", "Our DFT code then relaxed the perfect cell and five of the defect's structures in DD-RSH-CAM, on the same lattice but without dispersion forces. The perfect cell's atoms moved by up to 0.01 Å, which gained 0.00 eV, and the defect's structures were given the same moves beforehand. The valence-band top and the gap of 0.28 eV are DD-RSH-CAM's by our DFT code for the crystal's own cell, whose atoms were relaxed likewise, but on a k-mesh and with its symmetry kept. That hardly changed the gap. DD-RSH-CAM's share of exact exchange falls from 100% at short range to 3% at long range, which is the inverse of the crystal's electronic permittivity, and is half way between at 0.4 Å.", "At each structure's end our DFT code searched for a lower electronic state, with the net spin free. The atoms were held in that search, so it can miss a state that is lower only once they have moved. For the states that count it found none more than 0.03 eV lower.", "At a charge of +1 the defect was also relaxed from the structure and spin that it has in HSE06, which gave no clearly lower state that it holds tightly.", "As the Fermi level rises through the gap, the defect's charge goes from 0 to −1. (0/−1) is shallow: no deeper state of its hole was found, and a hydrogen-like model with a calculated band mass of 0.13 free-electron masses binds it by under 0.01 eV.", "Counting from the valence-band top, the study from r²SCAN+rVV10's energies, in HSE06's gap of 0.4 eV, has (0/−1) shallow, under 0.01 eV from the valence-band top by a hydrogen-like model.", "At a charge of −1, it has 6 Te at 3.08 to 3.14 Å and 2 Sb at 3.13 to 3.19 Å.", "In DD-RSH-CAM some of the charge is in a band at a charge of 0, so that state is left out.", "The defect's own relaxation in DD-RSH-CAM gained 0.03 eV at +1 and 0.01 eV at −1.", "These further numbers aren't settled. A state at a charge of 0 isn't counted, since some of the charge is in a band. Another state at a charge of +1 isn't counted, since a rearrangement reached the far half of the cell before the hybrid's own relaxation. If they are counted, then by DD-RSH-CAM's own states, at +1, 0 and −1, (0/−1) lies 0.05 eV inside the valence band, and (+1/−1) lies 0.07 eV above the valence-band top. The energy of so spread a hole depends on the cell. At its one k-point, the perfect crystal's highest filled level lies 0.30 eV below the valence-band top, and the hole gains up to 0.05 eV by exchange with itself."]}, "run_times": ["HSE06 single point, with a search for lower states, in our DFT code (50 atoms): 1,339 s on 8 vCPUs (Intel Xeon).", "HSE06 relaxation, with a search for lower states, in our DFT code, 7 runs (50 to 51 atoms): 292 to 2,090 s each on 8 vCPUs (AMD EPYC, Intel Xeon).", "HSE06 band edges of the host in our DFT code, 2 runs (5 atoms): 10 to 24 s each on 16 vCPUs (AMD EPYC, Intel Xeon).", "HSE06 relaxation of the host's own cell in our DFT code (5 atoms): 22 s on 8 vCPUs (Intel Xeon).", "DD-RSH-CAM single point, with a search for lower states, in our DFT code (50 atoms): 412 s on 8 vCPUs (AMD EPYC).", "DD-RSH-CAM relaxation, with a search for lower states, in our DFT code, 6 runs (50 to 51 atoms): 526 to 2,093 s each on 8 vCPUs (AMD EPYC, Intel Xeon).", "DD-RSH-CAM band edges of the host in our DFT code, 2 runs (5 atoms): 15 to 34 s each on 16 vCPUs (AMD EPYC, Intel Xeon).", "DD-RSH-CAM relaxation of the host's own cell in our DFT code (5 atoms): 43 s on 8 vCPUs (Intel Xeon)."]}